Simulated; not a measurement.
{"material": "amorphous SiO₂/largely crystalline HfO₂ with an oxide layer of 75% B and 25% Ba", "family": "dipole layers between amorphous silica and largely crystalline hafnia", "design": {"dopant": "B", "codopant": "Ba", "share": 25}, "added_cations_1e14_per_cm2": {"B": 5.44, "Ba": 1.81}, "method": "Learned potentials made this structure. NEP89 quenched the two films, and PET-MAD relaxed them, and then, with every mass set to 25 u, melted the middle of the stack at 5000 K, held it at 3200 K for 4.5 ps, cooled it to 1400 K in 9 ps and then to 100 K, and relaxed it. r²SCAN at 500 eV (PAW, Γ point, dipole correction) then relaxed it for up to 12 steps, towards 0.12 eV/Å. Atoms tagged 0 stayed where the potentials put them, and those tagged 2 moved as one body. The undoped stacks' and crystalline oxides' values were calculated beforehand in the DFT code, with the same PAW files. A threshold shift is the vacuum step of a blank, which is the same stack with a layer of HfO₂, less this stack's.", "check_against_measurements": "This method missed its check: for six elements, differences between mean shifts were 0.32 V off, where 0.25 was allowed and predicting no change gives 0.44. That supports a large change's direction, and not its size. The other quantities are unchecked. No measured shift was compared for B. No measured shift was compared for Ba.", "limits": "There is no silicon channel, gate metal or fixed charge, and the layer was put at the interface by hand. The potentials have no explicit long-range electrostatics. PET-MAD's energies favour large dipoles more than r²SCAN's do, so it probably exaggerates differences between layers. The slab's free faces can set its gap. The melt's height is fixed by an assumed volume for each oxide, which the added thickness mostly repeats.", "note": "This is one small glass. Its step scatters from glass to glass by 0.6 to 1.2 V, depending on the layer, so only the mean of many is a prediction. A state's shares are as the DFT code divides it among the atoms, and another division would give other shares.", "zero_of_the_shifts": "The blank only adds HfO₂ to HfO₂, which should shift nothing, yet its vacuum step lies 0.26 ± 0.05 V from that of the stack with no layer, for an unknown cause. So the zero of these shifts is unsure by about that much, and those from the blank were mostly more negative than the measured ones.", "threshold_shift_of_all_cells_V": {"mean": -0.662, "standard_error": 0.083, "cells": 128, "mean_from_the_stack_with_no_layer": -0.397}, "r2SCAN": {"vacuum_step_hafnia_less_silica_eV": -1.228, "slab_gap_eV": 4.527, "highest_filled_state_shares": {"O": 0.95, "Si": 0.0, "Hf": 0.05, "B": 0.0, "Ba": 0.0}, "lowest_empty_state_shares": {"O": 0.4, "Si": 0.0, "Hf": 0.6, "B": 0.0, "Ba": 0.0}, "threshold_shift_V": -0.297, "largest_force_left_eV_per_angstrom": 0.085, "dopants": {"B": {"effective_coordination_number": 2.8, "oxygen_bond_angstrom": 1.355, "share_of_its_oxygens_on_Si": 0.19, "share_of_its_oxygens_on_Hf": 0.69}, "Ba": {"effective_coordination_number": 6.11, "oxygen_bond_angstrom": 2.813, "share_of_its_oxygens_on_Si": 0.36, "share_of_its_oxygens_on_Hf": 0.71}}, "Si_O_Si_bridges": 44, "oxygens_on_one_Si": 8, "O_O_bonds": 0}, "structure_from_the_learned_potentials": {"cell_angstrom": [10.5, 10.5, 29.0], "elements": "O Si Si O O O Si O O O O Si O Si Si O Si Si O O O Si Si O O O O O O O O O Si O O O Si Si O O O Si O O O O Si O Si O Si O O O O Si O O Si Si O O Si Si O O Si O Si O O O Hf O O Hf O O Hf O O O Hf Hf Hf O O Hf O O Hf O O Hf O O O Hf O O O O O O Hf Hf O O O O O O O O O O O Hf Hf O O O O O O Hf Hf O O Hf O O Hf Hf Hf O O O O Hf O Hf Hf Hf B O O O O Ba B O B O O B O B Ba O B O O", "tags": "1101111001111010111110111011011110010100000000110000011001111100100100001221221122211221221112221111111221112112122212211121221222112222211112211111111111111111111", "positions_angstrom": [[1.334, 2.332, 9.603], [1.798, 8.215, 9.578], [0.545, 3.571, 8.96], [6.914, 2.171, 12.142], [0.093, 4.654, 10.055], [8.389, 2.076, 9.89], [3.489, 10.406, 11.144], [4.433, 6.752, 5.374], [5.133, 9.379, 5.869], [9.529, 8.865, 12.98], [4.858, 5.535, 9.59], [9.407, 5.369, 10.883], [7.766, 0.379, 13.874], [8.955, 9.348, 7.01], [5.388, 8.611, 12.151], [5.259, 4.156, 5.429], [10.478, 7.775, 12.183], [8.063, 9.289, 13.715], [1.256, 7.342, 13.147], [4.707, 0.672, 10.369], [8.656, 4.141, 11.604], [8.358, 6.497, 8.264], [4.382, 6.621, 14.434], [4.215, 9.743, 12.467], [2.254, 0.835, 11.598], [4.256, 7.725, 7.811], [8.717, 6.39, 9.821], [9.68, 6.383, 12.094], [6.817, 6.023, 8.187], [6.882, 8.801, 12.717], [8.794, 6.596, 17.66], [7.98, 8.602, 15.19], [5.81, 10.216, 9.612], [9.848, 2.943, 7.986], [9.446, 10.3, 8.224], [4.828, 7.327, 13.006], [4.066, 5.213, 5.808], [0.951, 1.593, 11.004], [5.896, 3.523, 7.84], [5.955, 1.586, 5.914], [10.474, 4.151, 5.697], [6.244, 3.152, 6.294], [1.408, 8.662, 8.047], [2.59, 8.597, 5.806], [10.284, 9.016, 6.084], [8.441, 7.936, 7.584], [7.658, 3.02, 10.994], [10.208, 0.556, 10.65], [6.064, 0.06, 6.528], [7.864, 3.404, 6.107], [1.165, 8.214, 6.514], [2.559, 4.74, 5.36], [1.379, 4.453, 7.863], [7.436, 10.296, 9.834], [0.683, 2.763, 12.077], [1.242, 4.994, 6.311], [0.971, 6.608, 6.343], [2.537, 6.758, 9.455], [7.17, 1.906, 13.752], [8.896, 0.546, 9.609], [5.534, 8.767, 10.487], [6.678, 3.984, 10.185], [9.262, 3.897, 6.772], [3.867, 6.323, 8.6], [2.832, 9.307, 10.154], [5.434, 0.229, 8.028], [4.122, 8.143, 6.213], [0.57, 8.155, 10.696], [6.134, 4.733, 8.901], [9.126, 5.378, 7.414], [7.634, 10.082, 6.371], [3.843, 5.244, 7.406], [0.695, 2.38, 18.45], [5.763, 7.632, 21.824], [5.762, 10.355, 21.63], [7.402, 2.003, 18.169], [9.262, 7.631, 21.822], [7.514, 5.146, 23.585], [9.699, 3.428, 15.419], [7.468, 6.154, 20.038], [9.265, 10.355, 21.63], [0.512, 2.705, 23.635], [9.262, 3.853, 23.212], [9.204, 5.179, 19.523], [5.495, 3.827, 15.998], [4.011, 5.146, 23.585], [9.26, 2.381, 21.822], [4.261, 7.157, 17.846], [4.012, 7.954, 23.637], [7.512, 2.704, 23.64], [9.606, 10.112, 19.358], [3.95, 9.098, 18.795], [9.596, 4.392, 17.577], [9.264, 9.102, 23.214], [0.513, 7.954, 23.636], [0.513, 10.396, 23.587], [4.146, 1.107, 19.913], [2.087, 5.277, 19.466], [4.394, 3.485, 19.863], [5.263, 5.281, 17.616], [6.091, 7.98, 18.144], [3.519, 3.209, 16.031], [0.789, 9.066, 19.388], [0.511, 5.146, 23.585], [2.263, 3.852, 23.211], [7.832, 8.528, 17.21], [4.059, 6.221, 19.864], [1.12, 2.972, 16.42], [7.512, 10.395, 23.587], [2.13, 0.945, 17.98], [7.334, 3.274, 16.61], [9.264, 5.106, 21.627], [0.438, 3.852, 19.746], [2.263, 10.354, 21.63], [5.763, 5.106, 21.629], [5.763, 2.381, 21.824], [7.3, 0.948, 19.959], [5.763, 3.852, 23.212], [7.512, 6.517, 22.111], [2.324, 6.546, 17.886], [7.52, 3.697, 19.356], [0.399, 6.319, 19.955], [2.263, 2.38, 21.822], [6.72, 10.46, 17.591], [4.012, 2.705, 23.638], [4.012, 1.266, 22.113], [5.86, 4.893, 19.55], [7.513, 7.954, 23.639], [2.262, 5.106, 21.628], [2.263, 9.102, 23.212], [9.38, 1.493, 18.178], [9.557, 9.384, 17.446], [0.511, 6.516, 22.111], [5.763, 9.102, 23.214], [0.511, 1.266, 22.112], [2.262, 7.632, 21.82], [4.012, 10.396, 23.588], [2.416, 3.781, 18.098], [0.604, 1.052, 20.037], [2.362, 10.208, 19.495], [4.226, 7.579, 15.78], [7.512, 1.266, 22.113], [4.012, 6.517, 22.111], [6.108, 9.763, 19.437], [4.551, 2.286, 19.261], [7.933, 8.95, 19.483], [10.039, 1.274, 15.326], [9.412, 5.529, 15.56], [1.613, 5.023, 12.387], [0.779, 7.736, 16.145], [1.907, 6.1, 13.199], [2.873, 6.02, 14.159], [2.396, 3.386, 16.762], [8.306, 2.96, 14.155], [5.818, 2.16, 14.654], [0.947, 3.881, 12.837], [5.354, 5.373, 14.787], [9.203, 5.543, 16.878], [4.076, 0.439, 16.062], [1.507, 10.204, 15.335], [0.537, 0.514, 15.348], [5.25, 2.21, 18.056], [0.502, 3.919, 14.091]]}, "structure_after_r2SCAN": {"cell_angstrom": [10.5, 10.5, 29.0], "elements": "O Si Si O O O Si O O O O Si O Si Si O Si Si O O O Si Si O O O O O O O O O Si O O O Si Si O O O Si O O O O Si O Si O Si O O O O Si O O Si Si O O Si Si O O Si O Si O O O Hf O O Hf O O Hf O O O Hf Hf Hf O O Hf O O Hf O O Hf O O O Hf O O O O O O Hf Hf O O O O O O O O O O O Hf Hf O O O O O O Hf Hf O O Hf O O Hf Hf Hf O O O O Hf O Hf Hf Hf B O O O O Ba B O B O O B O B Ba O B O O", "tags": "1101111001111010111110111011011110010100000000110000011001111100100100001221221122211221221112221111111221112112122212211121221222112222211112211111111111111111111", "positions_angstrom": [[1.359, 2.32, 9.566], [1.852, 8.195, 9.539], [0.545, 3.571, 8.96], [7.06, 2.009, 11.976], [0.127, 4.647, 10.055], [8.432, 2.107, 9.756], [3.565, 10.331, 11.126], [4.433, 6.752, 5.374], [5.133, 9.379, 5.869], [9.754, 8.777, 12.861], [4.869, 5.551, 9.588], [9.434, 5.36, 10.858], [8.06, 0.221, 13.698], [8.955, 9.348, 7.01], [5.564, 8.517, 11.967], [5.259, 4.156, 5.429], [10.678, 7.667, 12.113], [8.275, 9.14, 13.511], [1.516, 7.254, 12.993], [4.769, 0.639, 10.382], [8.636, 4.144, 11.515], [8.358, 6.497, 8.264], [4.755, 6.46, 14.169], [4.363, 9.613, 12.394], [2.312, 0.75, 11.561], [4.256, 7.725, 7.811], [8.741, 6.406, 9.822], [9.858, 6.292, 12.078], [6.817, 6.023, 8.187], [7.068, 8.743, 12.498], [9.509, 6.538, 17.272], [8.145, 8.408, 14.942], [5.861, 10.221, 9.575], [9.848, 2.943, 7.986], [9.446, 10.3, 8.224], [5.096, 7.156, 12.716], [4.066, 5.213, 5.808], [1.032, 1.579, 10.981], [5.896, 3.523, 7.84], [5.955, 1.586, 5.914], [10.474, 4.151, 5.697], [6.244, 3.152, 6.294], [1.408, 8.662, 8.047], [2.59, 8.597, 5.806], [10.284, 9.016, 6.084], [8.441, 7.936, 7.584], [7.694, 2.998, 10.886], [10.228, 0.597, 10.655], [6.064, 0.06, 6.528], [7.864, 3.404, 6.107], [1.165, 8.214, 6.514], [2.559, 4.74, 5.36], [1.379, 4.453, 7.863], [7.472, 10.336, 9.827], [0.866, 2.774, 12.042], [1.242, 4.994, 6.311], [0.971, 6.608, 6.343], [2.531, 6.721, 9.428], [7.55, 1.746, 13.511], [8.934, 0.566, 9.593], [5.62, 8.722, 10.322], [6.626, 3.938, 10.175], [9.262, 3.897, 6.772], [3.867, 6.323, 8.6], [2.924, 9.246, 10.116], [5.434, 0.229, 8.028], [4.122, 8.143, 6.213], [0.629, 8.126, 10.62], [6.134, 4.733, 8.901], [9.126, 5.378, 7.414], [7.634, 10.082, 6.371], [3.843, 5.244, 7.406], [1.39, 2.221, 18.015], [6.508, 7.468, 21.402], [6.506, 10.191, 21.208], [8.058, 1.829, 17.768], [10.007, 7.467, 21.4], [8.259, 4.981, 23.163], [10.024, 3.238, 15.134], [8.198, 5.984, 19.61], [10.01, 10.19, 21.209], [1.257, 2.54, 23.213], [10.007, 3.688, 22.79], [9.964, 5.047, 19.104], [6.048, 3.693, 15.719], [4.756, 4.982, 23.163], [10.005, 2.216, 21.4], [4.921, 7.028, 17.526], [4.756, 7.79, 23.215], [8.257, 2.54, 23.219], [10.244, 10.01, 18.907], [4.582, 8.945, 18.441], [10.277, 4.34, 17.128], [10.009, 8.937, 22.792], [1.258, 7.789, 23.215], [1.258, 10.232, 23.166], [4.945, 0.979, 19.458], [2.842, 5.045, 19.068], [4.945, 3.395, 19.488], [5.989, 5.19, 17.252], [6.73, 7.856, 17.885], [4.095, 3.044, 15.568], [1.457, 8.945, 18.787], [1.256, 4.982, 23.163], [3.008, 3.687, 22.79], [8.427, 8.335, 16.909], [4.795, 6.079, 19.486], [1.705, 2.705, 15.968], [8.257, 10.23, 23.166], [2.886, 0.833, 17.59], [8.015, 3.074, 16.195], [10.009, 4.941, 21.206], [1.142, 3.68, 19.328], [3.008, 10.19, 21.208], [6.508, 4.942, 21.207], [6.508, 2.216, 21.403], [8.074, 0.804, 19.564], [6.508, 3.688, 22.79], [8.257, 6.352, 21.69], [3.026, 6.365, 17.557], [8.228, 3.539, 18.935], [1.156, 6.149, 19.545], [3.008, 2.216, 21.401], [7.255, 10.391, 17.258], [4.757, 2.54, 23.216], [4.757, 1.101, 21.691], [6.595, 4.713, 19.155], [8.258, 7.789, 23.217], [3.006, 4.941, 21.207], [3.008, 8.937, 22.791], [10.053, 1.402, 17.722], [10.095, 9.337, 16.987], [1.256, 6.352, 21.689], [6.508, 8.938, 22.792], [1.256, 1.101, 21.69], [3.007, 7.468, 21.399], [4.757, 10.231, 23.167], [3.016, 3.648, 17.592], [1.297, 0.886, 19.607], [3.017, 10.066, 19.081], [4.759, 7.465, 15.481], [8.256, 1.102, 21.692], [4.757, 6.352, 21.689], [6.73, 9.653, 19.067], [5.203, 2.221, 18.853], [8.606, 8.844, 19.082], [10.515, 1.122, 14.85], [9.366, 5.291, 15.186], [1.986, 4.982, 12.176], [1.437, 7.657, 16.022], [2.224, 6.043, 13.025], [3.183, 5.994, 14.004], [2.958, 3.197, 16.271], [8.768, 2.741, 13.742], [6.276, 2.024, 14.478], [1.238, 3.93, 12.702], [5.703, 5.187, 14.466], [9.647, 5.421, 16.457], [4.607, 0.273, 15.555], [2.001, 10.077, 14.972], [1.019, 0.374, 14.927], [5.92, 2.288, 17.654], [0.821, 4.118, 13.954]]}, "run_times": ["melt and quench of 2 cells with the learned potential PET-MAD, 64 runs (163 atoms): 2,264 to 5,945 s each on 4 vCPUs (AMD EPYC, Intel Xeon).", "r²SCAN relaxation, 128 runs (163 atoms): 100 to 1,123 s each on 16 vCPUs (AMD EPYC, Intel Xeon).", "HSE06 single point, 4 runs (163 atoms): 363 to 443 s each on 16 vCPUs (AMD EPYC)."]}